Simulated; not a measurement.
{"property": "formation energy and charge levels of a defect in a 2D semiconductor or insulator", "host": "monolayer MoSi₂N₄ (MoSi₂N₄ type (α₁))", "formula": "MoSi2N4", "defect": "Cl on an outer site of N", "symbol": "Cl_N", "series": ["Atoms on an outer site of N, in monolayer MoSi₂N₄, with what is put in changing", "Monolayers with Cl on the site of an anion, with the host changing"], "method": "Plane-wave PAW DFT in our DFT code, on a free-standing monolayer that repeats only in its plane, with no symmetry and no vibrations. r²SCAN+rVV10 made 69 rough relaxations in a cell of 112 sites at one k-point, from different sites, remade bonds, random moves and net spins, and from the lowest neutral shapes among 120 relaxations in the learned potential PET-MAD and in another. r²SCAN+rVV10 relaxed the lowest few at each charge in the main cell of 252 sites at Γ, and HSE06, which has no dispersion here, relaxed the lowest few of those, and each charge's shape at the next. r²SCAN+rVV10 also tried HSE06's lowest. rev-vdW-DF2 relaxed only r²SCAN+rVV10's lowest, or failing that HSE06's. Each of these three functionals has its own lattice, which is held. Forces were brought under 0.025 eV/Å. The charges from −2 to +2 were tried. The screened hybrid is a single point on HSE06's structure. It is r²SCAN with a share of exact exchange that follows the sheet's calculated screening, from 10% at short range to 100% at long range. Spin–orbit coupling is only in the values that name it, which are single points with any moment along the normal. Each listed charge's lowest state in the main cell was tested by our DFT code's search for lower electronic states. A charged cell is corrected to a lone defect by our own form of the dielectric-slab correction (after Komsa and others, Phys. Rev. X 4, 031044), with r²SCAN+rVV10's static polarisabilities and the far atoms' potentials.", "lab_check_and_known_error": "This kind missed its lab check for levels, sites and ionisation energies, and passed it for the type of doping. The levels were measured by tunnelling in Mo and W dichalcogenides on substrates, while these sheets are free, and are themselves uncertain by 0.1 to 0.35 eV. With spin–orbit shifts added, HSE06's one-electron levels missed 21 measured depths by 0.30 eV on average (14% of the gap, against a mark of 10%), mostly by being shallower, and ordered 87% of clearly different pairs rightly. Its charge transition levels missed 12 by 0.29 eV (15%), the screened hybrid's by 0.27 (14%), and both ordered only 55% rightly. HSE06 had the measured type of doping in 24 of 26 cases, and the site, shape or spin in 10 of 14, some of them measured on thicker crystals, and two hosts' ionisation energies missed by 3% on average. Before doubtful measurements were set aside those were 25 of 29, 10 of 15 and, for three hosts, 6%. No formation energy was checked against a measurement. In r²SCAN+rVV10, and mostly in Mo and W dichalcogenides, a cell about twice as large moved formation energies and levels by 0.02 eV on average (under 1% of the mean energy or gap), though a shallow carrier's can move by 0.2. In that functional VASP repeated 49 formation energies to 0.02 eV on average (0.7% of their mean size), and 99 levels to under 0.01 eV (0.3% of the gap). In 59 cases from across this kind, a search with three times the starts found an HSE06 state that was over 0.1 eV lower (4% of a typical gap) at 10 of 195 charges, by up to 0.85 eV, though at none in a Mo or W dichalcogenide.", "definitions": "A defect counts as named while its guests stay near their sites and no other atom leaves its own by most of a bond. Other defects of the same atoms, such as swaps, weren't searched in full. Charge transition levels are thermodynamic, between the lowest shapes and spins found at each charge, and include the weakly screened energy of charging a sheet in vacuum. Of the band gaps, only the screened hybrid's and G₀W₀'s have that energy too, so a level just beyond another method's edge (a negative depth) can be inside a free sheet's gap. The screened hybrid's depths can be a few tenths of an eV too large, as its gap is mostly wider than G₀W₀'s and lacks spin–orbit coupling. A substrate or a dielectric would narrow the gap, and make donors and acceptors shallower. A carrier spreads over the cell if its mean weight on the outer half of the atoms is over 60% of that on all. A charge that is only such a carrier isn't counted, and a method that doesn't hold a charge has no value for its levels. A defect that is positive at mid-gap acts as a donor, and one that is negative as an acceptor, while a neutral one may still be a deep trap. There two charges are given where a level lies within 0.1 eV, and a neutral defect's spread carrier counts as given up. The screening length is 2π times the in-plane polarisability. One-electron levels are Kohn–Sham eigenvalues above that method's valence band, aligned by the far atoms with no charge correction. They're among the ten bands on either side of the last filled one, less those that spread over the cell. Without spin or spin–orbit coupling each holds two electrons. HSE06's solid reservoirs have r²SCAN+rVV10's cells, which are scaled to its own minimum unless they hold layers, chains or molecules. In a limit that is rich in one of the host's elements, the monolayer sets the other's, and no further compound is considered. A method in which the monolayer is unstable against its elements has no such limits. Heights count from the bent sheet, and nearest atoms are in Å from the defect's middle, with z along the normal. Moments are Hirshfeld's. A small v is a vacancy.", "notes": ["Cl_N(+2) fits the model of its charge poorly, so its correction is less sure.", "Cl_N(-2) fits the model of its charge poorly, so its correction is less sure.", "In HSE06 the level to the charge +1 lies well inside the valence band, and isn't listed.", "In the screened hybrid the charge +2 is stable over less than 0.15 eV, which is within the method's error."], "host_values": {"lattice_constants_Å": {"HSE06": [2.883], "r²SCAN+rVV10": [2.89], "rev-vdW-DF2": [2.903]}, "bonds_in_HSE06_Å": {"Si–N": [1.73, 1.74], "Mo–N": [2.07]}, "band_gap_eV": {"HSE06": 2.28, "screened hybrid": 2.85, "r²SCAN+rVV10": 1.9, "rev-vdW-DF2": 1.77, "r²SCAN+rVV10 with spin–orbit coupling": 1.9, "G₀W₀ from r²SCAN, on HSE06's structure": 2.65}, "valence_band_from_the_vacuum_eV": {"HSE06": -5.79, "screened hybrid": -6.03, "r²SCAN+rVV10": -5.47, "rev-vdW-DF2": -5.58, "r²SCAN+rVV10 with spin–orbit coupling": -5.47}, "static_screening_length_in_r²SCAN+rVV10_Å": 49.4, "formation_energy_eV_per_formula_unit": {"HSE06": -7.01, "r²SCAN+rVV10": -7.9, "rev-vdW-DF2": -7.17}}, "formation_energy_when_neutral_eV": {"from Cl₂ gas and N₂ gas": {"HSE06": 3.74, "r²SCAN+rVV10": 3.69, "rev-vdW-DF2": 3.31}}, "charge_with_the_Fermi_level_at_mid_gap": {"HSE06": "0", "screened hybrid": "0", "r²SCAN+rVV10": "0", "rev-vdW-DF2": "0"}, "charges_stable_within_the_gap": {"HSE06": [0, -1], "screened hybrid": [2, 0, -1]}, "charge_transition_levels": [{"transition": "(+2/0)", "caution": "Some of these results are doubtful; see the notes after them.", "from_the_vacuum_eV": {"HSE06": -5.95, "screened hybrid": -5.92, "r²SCAN+rVV10": -5.93, "rev-vdW-DF2": -6.17, "r²SCAN+rVV10 with spin–orbit coupling": -5.93}, "above_the_valence_band_eV": {"HSE06": -0.16, "screened hybrid": 0.11, "r²SCAN+rVV10": -0.46, "rev-vdW-DF2": -0.59, "r²SCAN+rVV10 with spin–orbit coupling": -0.46}, "below_the_conduction_band_eV": {"HSE06": 2.44, "screened hybrid": 2.74, "r²SCAN+rVV10": 2.36, "rev-vdW-DF2": 2.36, "r²SCAN+rVV10 with spin–orbit coupling": 2.36}, "notes_on_the_results": {"caution": ["In the screened hybrid the two carriers come together (negative U), as no stable state was found at the charge +1."]}}, {"transition": "(0/-1)", "from_the_vacuum_eV": {"HSE06": -3.98, "screened hybrid": -4.03, "r²SCAN+rVV10": -4.04, "rev-vdW-DF2": -4.19, "r²SCAN+rVV10 with spin–orbit coupling": -4.04}, "above_the_valence_band_eV": {"HSE06": 1.82, "screened hybrid": 2.0, "r²SCAN+rVV10": 1.43, "rev-vdW-DF2": 1.39, "r²SCAN+rVV10 with spin–orbit coupling": 1.43}, "below_the_conduction_band_eV": {"HSE06": 0.47, "screened hybrid": 0.85, "r²SCAN+rVV10": 0.47, "rev-vdW-DF2": 0.37, "r²SCAN+rVV10 with spin–orbit coupling": 0.47}}, {"transition": "(-1/-2)", "from_the_vacuum_eV": {"HSE06": -3.15, "screened hybrid": -3.06, "r²SCAN+rVV10": -3.09, "rev-vdW-DF2": -3.43, "r²SCAN+rVV10 with spin–orbit coupling": -3.08}, "above_the_valence_band_eV": {"HSE06": 2.65, "screened hybrid": 2.97, "r²SCAN+rVV10": 2.39, "rev-vdW-DF2": 2.15, "r²SCAN+rVV10 with spin–orbit coupling": 2.39}, "below_the_conduction_band_eV": {"HSE06": -0.36, "screened hybrid": -0.12, "r²SCAN+rVV10": -0.48, "rev-vdW-DF2": -0.38, "r²SCAN+rVV10 with spin–orbit coupling": -0.49}}], "agreement_of_the_methods": "HSE06, r²SCAN+rVV10 and rev-vdW-DF2 agree on the sign of the formation energy from the elements, and span 0.43 eV, or 11% of the largest. HSE06, screened hybrid, r²SCAN+rVV10 and rev-vdW-DF2 agree on its charge at mid-gap. From the vacuum, the 4 functionals' (+2/0) levels span 0.25 eV, or 11% of HSE06's gap. From the vacuum, the 4 functionals' (0/-1) levels span 0.21 eV, or 9% of HSE06's gap. From the vacuum, the 4 functionals' (-1/-2) levels span 0.37 eV, or 16% of HSE06's gap.", "states": [{"charge": 2, "method": "HSE06", "net_spin_μB": 0, "structure": "One Cl lies 0.66 Å outwards from a site of N, with 3 Si at 2.30 Å.", "Bader_charges_e": ["Cl -0.78"], "one_electron_levels_in_the_gap_eV": {"HSE06": [], "r²SCAN+rVV10 with spin–orbit coupling": []}, "charge_correction_eV": 4.52, "nearest_atoms": ["Cl 0.00 0.00 4.12", "Si -1.68 0.97 2.89", "Si 0.00 -1.94 2.89", "Si 1.68 0.97 2.89", "N -1.39 0.81 1.25", "N 0.00 -1.61 1.25", "N 1.40 0.81 1.25", "N -1.47 2.54 3.47", "N 1.47 -2.54 3.47", "N 2.94 0.00 3.47", "N 1.47 2.54 3.47", "N -2.94 0.00 3.47", "N -1.47 -2.54 3.47"]}, {"charge": 0, "method": "HSE06", "net_spin_μB": 0, "structure": "One Cl lies 1.62 Å outwards and 0.71 Å sideways from a site of N, with 1 Si at 2.19 Å. From it, that site's other neighbours are 2 Si at 3.00 Å.", "Bader_charges_e": ["Cl -0.75"], "one_electron_levels_in_the_gap_eV": {"HSE06": [], "r²SCAN+rVV10 with spin–orbit coupling": ["1.72 (×2): empty"]}, "nearest_atoms": ["Cl 0.31 0.18 5.10", "Si -1.73 0.52 2.92", "Si -0.41 -1.76 2.92", "Si 1.21 0.70 3.17", "N 1.07 0.62 1.38", "N -1.71 2.23 3.44", "N 1.08 -2.60 3.44", "N -1.77 0.63 1.20", "N -0.34 -1.85 1.20", "N 1.18 2.40 3.47", "N 2.66 -0.18 3.47", "N -1.78 -2.68 3.46", "N -3.22 -0.20 3.46"], "next_states_found": [{"higher_by_eV": {"HSE06": 3.34}, "net_spin_μB": 2, "structure": "One Cl lies 0.64 Å outwards from a site of N, with 3 Si at 2.31 Å."}]}, {"charge": -1, "method": "HSE06", "net_spin_μB": 1, "structure": "One Cl lies 1.86 Å outwards and 0.66 Å sideways from a site of N, with 1 Si at 2.27 Å. From it, that site's other neighbours are 2 Si at 3.12 Å.", "largest_moments_μB": ["Si 0.20", "Si 0.20", "Si 0.17", "Cl 0.07"], "Bader_charges_e": ["Cl -0.77"], "one_electron_levels_in_the_gap_eV": {"HSE06": ["0.57: up, filled, 58% on Si, 28% on N, 8% on Cl, 5% on Mo"], "r²SCAN+rVV10 with spin–orbit coupling": ["0.54: filled", "1.83: empty"]}, "charge_correction_eV": 1.23, "nearest_atoms": ["Cl 0.00 -0.33 5.34", "Si 0.00 -1.08 3.20", "Si -1.45 1.05 2.95", "Si 1.45 1.05 2.95", "N 0.00 -1.27 1.31", "N -1.45 1.17 1.21", "N 1.45 1.17 1.21", "N -1.44 2.76 3.45", "N 1.44 2.76 3.45", "N 1.45 -2.14 3.47", "N -1.45 -2.14 3.47", "N 2.95 0.32 3.47", "N -2.95 0.33 3.47"]}, {"charge": -2, "method": "HSE06", "net_spin_μB": 0, "structure": "One Cl lies 2.00 Å outwards and 0.69 Å sideways from a site of N, with 1 Si at 2.30 Å. From it, that site's other neighbours are 2 Si at 3.20 Å. Of the host's atoms, these have drawn together: Si–Si from 2.88 to 2.41 Å (×2).", "Bader_charges_e": ["Cl -0.80"], "one_electron_levels_in_the_gap_eV": {"HSE06": ["0.92: filled, 60% on Si, 28% on N, 7% on Cl, 5% on Mo"], "r²SCAN+rVV10 with spin–orbit coupling": ["0.94 (×2): filled"]}, "charge_correction_eV": 4.84, "nearest_atoms": ["Cl 0.00 -0.34 5.48", "Si 0.00 -0.90 3.24", "Si -1.49 0.98 2.98", "Si 1.49 0.98 2.98", "N 0.00 -1.24 1.30", "N -1.45 2.74 3.46", "N 1.45 2.74 3.46", "N -1.47 1.18 1.22", "N 1.47 1.18 1.22", "N 1.45 -2.12 3.50", "N -1.45 -2.12 3.50", "N -3.03 0.33 3.49", "N 3.03 0.33 3.49"]}], "run_times": ["r²SCAN+rVV10 single point in our DFT code (112 atoms): 21 s on 4 vCPUs (AMD EPYC).", "r²SCAN+rVV10 rough relaxations of the search, up to eight in turn, in our DFT code, 13 runs (112 atoms): 141 to 1,569 s each on 4 vCPUs (AMD EPYC, Intel Xeon).", "relaxations with a learned potential, and not DFT (112 atoms): 11 s on one shared H100.", "relaxations with the learned potential PET-MAD, and not DFT (112 atoms): 376 s on 16 vCPUs (AMD EPYC).", "r²SCAN+rVV10 single point in our DFT code, 6 runs (252 atoms): 46 to 123 s each on 16 vCPUs (AMD EPYC, AMD EPYC 9755).", "r²SCAN+rVV10 relaxation in our DFT code, 6 runs (252 atoms): 70 to 864 s each on 16 vCPUs (AMD EPYC, Intel Xeon).", "HSE06 single point in our DFT code (252 atoms): 15 s on one H200.", "HSE06 relaxation in our DFT code, 11 runs (252 atoms): 16 to 67 s each on one H100.", "HSE06 search for a lower electronic state in our DFT code, 4 runs (252 atoms): 68 to 103 s each on one H100.", "r²SCAN+rVV10 search for a lower electronic state in our DFT code, 4 runs (252 atoms): 201 to 827 s each on 16 vCPUs (AMD EPYC, Intel Xeon).", "screened hybrid single point in our DFT code (252 atoms): 31 s on one H200.", "screened hybrid single point with a search for a lower electronic state in our DFT code, 4 runs (252 atoms): 52 to 122 s each on one H100.", "rev-vdW-DF2 single point in our DFT code (252 atoms): 52 s on 16 vCPUs (AMD EPYC).", "rev-vdW-DF2 relaxation with a search for a lower electronic state in our DFT code, 4 runs (252 atoms): 131 to 751 s each on 16 vCPUs (AMD EPYC, Intel Xeon).", "r²SCAN+rVV10 spin–orbit single point in our DFT code (252 atoms): 25 s on one H200.", "r²SCAN+rVV10 spin–orbit single point with a search for a lower electronic state in our DFT code, 4 runs (252 atoms): 26 to 45 s each on one H100."]}